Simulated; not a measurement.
{"formula": "SrNi2In9", "space_group": "P6/mmm", "property": "electric field gradients and quadrupole couplings", "method": {"name": "r²SCAN", "program": "our DFT code", "known_error": "In our tests on 74 crystals, 83 quadrupole couplings of various elements lay typically 10% from the measured ones, and within 25% four times in five, though small ones can be far off."}, "notes": ["The gradients are for atoms at rest. Vzz is the tensor's principal value of largest size. A coupling is the size of eQVzz/h, for the isotope's tabulated quadrupole moment Q (Stone, IAEA, INDC(NDS)-0833, 2021). A site's number counts its element's sites in the structure's order.", "Spin–orbit coupling is left out, which can move the gradients at and beside In. In our tests it moved some heavy elements' by next to nothing, and Bi's in Bi₂Se₃ by over half.", "The gradient at Ni is less sure than the known error says. In our repeats of gradients over 0.3 × 10²¹ V/m² that passed our other checks, our DFT code's and VASP's sizes differed by over a quarter at 17 of 48 sites of Ni and 12 of 44 of Ir, against 4% of all others."], "caution": "Some of these results are doubtful; see the notes after them.", "values": {"sites": {"Sr": {"Vzz_1e21_V_per_m2": -0.51, "asymmetry": 0.0, "isotope": "87Sr", "quadrupole_coupling_size_MHz": 3.79, "highest_NQR_line_MHz": 0.632}, "Ni": {"Vzz_1e21_V_per_m2": -0.99, "asymmetry": 0.0, "isotope": "61Ni", "quadrupole_coupling_size_MHz": 3.89, "highest_NQR_line_MHz": 1.95}, "In1": {"Vzz_1e21_V_per_m2": -22.0, "asymmetry": 0.4, "Vzz_axis": "at right angles to c (towards a neighbouring Ni)", "isotope": "115In", "quadrupole_coupling_size_MHz": 412, "highest_NQR_line_MHz": 67.7}, "In2": {"Vzz_1e21_V_per_m2": 2.45, "asymmetry": 0.38, "Vzz_axis": "at right angles to c", "isotope": "115In", "quadrupole_coupling_size_MHz": 45.7, "highest_NQR_line_MHz": 7.52}}}, "structure": {"cell": {"a": 8.739, "c": 4.293}, "sites": [["Sr", "1a", 0, 0, 0], ["Ni", "2c", "1/3", "2/3", 0], ["In", "3f", 0.5, 0, 0], ["In", "6m", 0.2074, 0.4148, 0.5]], "relaxed_in": "r²SCAN", "starting_structure": "a calculated one from the Alexandria database"}, "ground_state": {"method": "r²SCAN", "program": "our DFT code", "energy_above_hull_meV_per_atom": 46, "magnetic_order": "none"}, "notes_on_the_results": {"notes": ["At In2, a coarser mesh of k-points changes the gradient by 6%.", "By Löwdin's projections, In1's p orbital along the axis of Vzz holds 0.85 electrons, and the two across it 0.61 each on average; In2's p orbital along the axis of Vzz holds 0.63 electrons, and the two across it 0.71 each on average. These counts move charge from anions to cations, so they compare only between sites with like neighbours, and to about 0.03 electron. In our tests such counts followed large changes of a gradient, but not always those of about 10%.", "At Sr and Ni, a coarser mesh of k-points may change the gradient by up to a quarter, or by 0.04 × 10²¹ V/m² where it is small."]}, "run_times": {"this_property": ["Our DFT code, r²SCAN single point with electric field gradients (12 atoms, 960 k-points): 14 s on 16 vCPUs (AMD EPYC).", "Our DFT code, r²SCAN single point with electric field gradients (12 atoms, 432 k-points): 28 s on 4 vCPUs (AMD EPYC).", "Our DFT code, r²SCAN single point (12 atoms, 432 k-points): 43 s on 4 vCPUs (AMD EPYC).", "Together these used 8.5 vCPU-minutes."]}}